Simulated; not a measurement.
{"formula": "RbFeMo2O8", "space_group": "P-3m1", "property": "band gap", "method": {"name": "HSE06, without phonons or spin–orbit coupling", "program": "dft", "known_error": "In our tests on 44 magnetic insulators of 3d metals, HSE06 missed the measured gap, mostly an edge of absorption, by 0.7 eV on average, and was usually too wide."}, "notes": ["Whether the gap is direct is judged in the zone of the magnetic cell, which is twice as large as the crystal's primitive cell and folds its bands.", "Excitations within a partly filled d shell can absorb light far below this gap.", "The remaining notes are on the crystal's structure and ground state.", "r²SCAN+U can choose the wrong magnetic order, or give one to a crystal that really has none."], "caution": "The crystal's structure or ground state is in some doubt; see the notes after the results.", "structure": {"cell": {"a": 5.708, "c": 7.472}, "sites": [["Rb", "1a", 0, 0, 0], ["Fe", "1b", 0, 0, 0.5], ["Mo", "2d", "1/3", "2/3", 0.2673], ["O", "2d", "1/3", "2/3", 0.0368], ["O", "6i", 0.1623, 0.8377, 0.3413]], "relaxed_in": "r²SCAN+U (U = 2.5 eV on Fe and 2.7 eV on Mo)", "starting_structure": "a calculated one from the Materials Project"}, "values": {"band_gap_eV": 3.88, "gap_type": "indirect, but nearly direct", "least_direct_gap_eV": 3.89, "sizes_of_the_largest_moments_within_atomic_spheres_μB": {"Fe": 4.09}}, "measured": ["Measured on RbFe(MoO4)2 (P-3): ordered moment 3.9 μB (for Fe).", "Measured on RbFe(MoO4)2 (P-3): ordered moment 3.9 μB (for Fe, 2 K, neutron diffraction)."], "ground_state": {"method": "r²SCAN+U", "program": "dft", "energy_above_hull_meV_per_atom": 0, "band_gap_eV": 2.92, "magnetic_order": "antiferromagnetic", "kind_of_order_is_decided_in_this_method": false}, "notes_on_the_results": {"notes": ["The remaining notes are on the crystal's structure and ground state.", "The magnetic order is undecided, since the lowest states are too close to rank with confidence.", "The gap depends on the order: in r²SCAN+U and on the same k-points, another state, with a net moment of 5.0 μB per formula unit, has a gap that is 0.22 eV narrower."]}, "run_times": {"this_property": ["HSE06 single point with band energies (24 atoms, 30 k-points, bands at 7 k-points, spin-polarised): 2.0 min on 16 vCPUs (AMD EPYC)."]}}